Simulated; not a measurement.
{"material": "amorphous SiO₂/largely crystalline HfO₂ with an oxide layer of 50% V and 50% Zr", "family": "dipole layers between amorphous silica and largely crystalline hafnia", "design": {"dopant": "V", "codopant": "Zr", "share": 50}, "added_cations_1e14_per_cm2": {"V": 3.63, "Zr": 3.63}, "method": "Learned potentials made this structure. NEP89 quenched the two films, and PET-MAD relaxed them, and then, with every mass set to 25 u, melted the middle of the stack at 5000 K, held it at 3200 K for 4.5 ps, cooled it to 1400 K in 9 ps and then to 100 K, and relaxed it. r²SCAN at 500 eV (PAW, Γ point, dipole correction) then relaxed it for up to 12 steps, towards 0.12 eV/Å. Atoms tagged 0 stayed where the potentials put them, and those tagged 2 moved as one body. The undoped stacks' and crystalline oxides' values were calculated beforehand in the DFT code, with the same PAW files. A threshold shift is the vacuum step of a blank, which is the same stack with a layer of HfO₂, less this stack's.", "check_against_measurements": "This method missed its check: for six elements, differences between mean shifts were 0.32 V off, where 0.25 was allowed and predicting no change gives 0.44. That supports a large change's direction, and not its size. The other quantities are unchecked. No measured shift was compared for V. No measured shift was compared for Zr.", "limits": "There is no silicon channel, gate metal or fixed charge, and the layer was put at the interface by hand. The potentials have no explicit long-range electrostatics. PET-MAD's energies favour large dipoles more than r²SCAN's do, so it probably exaggerates differences between layers. The slab's free faces can set its gap. The melt's height is fixed by an assumed volume for each oxide, which the added thickness mostly repeats.", "note": "This is one small glass. Its step scatters from glass to glass by 0.6 to 1.2 V, depending on the layer, so only the mean of many is a prediction. A state's shares are as the DFT code divides it among the atoms, and another division would give other shares.", "zero_of_the_shifts": "The blank only adds HfO₂ to HfO₂, which should shift nothing, yet its vacuum step lies 0.26 ± 0.05 V from that of the stack with no layer, for an unknown cause. So the zero of these shifts is unsure by about that much, and those from the blank were mostly more negative than the measured ones. This layer's mean shift is negative from the blank and positive from the stack with no layer, so the calculation doesn't show which way it moves a threshold.", "threshold_shift_of_all_cells_V": {"mean": -0.211, "standard_error": 0.069, "cells": 127, "mean_from_the_stack_with_no_layer": 0.052}, "r2SCAN": {"vacuum_step_hafnia_less_silica_eV": -2.391, "slab_gap_eV": 2.444, "highest_filled_state_shares": {"O": 0.96, "Si": 0.02, "Hf": 0.01, "V": 0.0, "Zr": 0.01}, "lowest_empty_state_shares": {"O": 0.26, "Si": 0.02, "Hf": 0.0, "V": 0.72, "Zr": 0.0}, "threshold_shift_V": 1.115, "largest_force_left_eV_per_angstrom": 0.058, "dopants": {"V": {"effective_coordination_number": 4.06, "oxygen_bond_angstrom": 1.753, "share_of_its_oxygens_on_Si": 0.25, "share_of_its_oxygens_on_Hf": 0.5}, "Zr": {"effective_coordination_number": 5.07, "oxygen_bond_angstrom": 2.073, "share_of_its_oxygens_on_Si": 0.17, "share_of_its_oxygens_on_Hf": 0.67}}, "Si_O_Si_bridges": 43, "oxygens_on_one_Si": 10, "O_O_bonds": 0}, "structure_from_the_learned_potentials": {"cell_angstrom": [10.5, 10.5, 30.0], "elements": "O O O O O O Si O Si Si Si O O O O O Si Si Si O O O O O O Si Si Si O O O Si O O O O Si O O O O Si O O O O Si Si O O Si Si O O Si O O O O O Si Si Si Si O O O Si O O O Si O O Hf O O Hf Hf Hf O O O Hf O O O O Hf O O O Hf O O Hf O O O O Hf O Hf O O Hf O O O O O O Hf Hf Hf O Hf Hf O O O Hf Hf O Hf O O O Hf O Hf O O O O O O O O Hf Hf O O Hf O O V O V V Zr O O O O O Zr V O O Zr O O O O O Zr O O O", "tags": "01000110010010111010110110011101111010000110111101110000110000011010101022221112112112212212212122211122122221112211111112221112121121212122221111111111111111111111111111", "positions_angstrom": [[2.609, 7.785, 8.4], [6.111, 6.184, 11.944], [5.663, 5.964, 8.617], [4.306, 8.141, 6.452], [8.296, 1.01, 6.289], [8.085, 8.07, 12.008], [8.484, 1.543, 11.757], [8.242, 5.737, 7.612], [5.286, 4.387, 8.551], [8.473, 4.311, 13.193], [10.488, 8.053, 6.566], [6.395, 3.799, 7.542], [1.802, 3.874, 12.859], [2.153, 3.563, 5.832], [5.4, 3.711, 10.029], [1.21, 9.899, 9.52], [1.846, 4.622, 11.384], [8.825, 5.439, 6.126], [1.267, 8.31, 9.196], [3.838, 4.085, 7.889], [4.978, 1.083, 10.358], [2.881, 8.448, 12.676], [0.274, 1.742, 6.122], [7.321, 2.178, 10.814], [5.763, 9.017, 12.398], [6.728, 1.001, 6.619], [0.624, 3.317, 6.366], [5.7, 5.504, 13.363], [7.758, 6.783, 9.885], [9.76, 0.965, 10.916], [6.477, 1.127, 8.247], [5.843, 0.14, 9.375], [3.463, 2.517, 14.53], [6.966, 9.806, 10.211], [6.932, 4.517, 13.744], [6.797, 8.0, 7.636], [1.207, 3.484, 9.416], [1.538, 8.068, 6.048], [9.853, 0.628, 8.316], [2.889, 5.972, 6.377], [6.051, 10.086, 6.195], [1.771, 7.439, 12.096], [1.267, 1.903, 9.61], [4.785, 4.361, 5.472], [5.285, 2.484, 12.513], [2.643, 3.956, 10.115], [4.916, 1.924, 14.016], [0.24, 0.68, 9.646], [9.567, 6.902, 5.828], [0.399, 4.337, 10.6], [7.185, 9.415, 11.796], [7.642, 6.597, 11.469], [9.976, 4.324, 5.796], [4.895, 9.647, 8.516], [7.15, 6.618, 8.429], [6.222, 2.207, 5.635], [4.591, 0.358, 14.006], [1.082, 7.726, 10.661], [7.487, 4.775, 5.363], [0.604, 3.731, 7.92], [3.409, 4.463, 6.355], [5.507, 8.925, 7.198], [6.265, 3.812, 5.921], [5.711, 2.411, 10.949], [0.54, 7.139, 13.09], [0.049, 7.833, 8.218], [8.823, 2.768, 12.78], [2.859, 7.511, 6.817], [8.585, 5.382, 11.962], [9.984, 9.557, 6.217], [7.874, 0.221, 12.506], [9.77, 0.587, 6.709], [8.867, 3.637, 22.623], [1.874, 8.888, 22.63], [7.118, 10.302, 23.108], [3.618, 1.242, 24.637], [9.16, 7.336, 19.085], [1.844, 8.992, 16.614], [2.071, 3.511, 20.462], [5.369, 2.389, 24.211], [0.122, 9.465, 17.709], [1.6, 1.574, 19.906], [3.623, 8.933, 24.588], [0.056, 0.53, 19.028], [3.826, 7.641, 20.324], [1.871, 6.166, 22.82], [7.12, 6.493, 24.632], [5.645, 4.723, 18.755], [7.119, 5.052, 23.107], [1.87, 3.638, 22.626], [6.04, 8.93, 15.399], [5.373, 3.635, 22.624], [3.619, 10.301, 23.112], [4.04, 4.777, 16.234], [8.869, 8.886, 22.626], [9.286, 8.094, 17.103], [0.121, 6.492, 24.635], [5.368, 0.915, 22.823], [7.12, 1.243, 24.633], [7.133, 10.089, 21.013], [8.696, 3.581, 20.532], [0.111, 4.416, 20.883], [8.869, 2.39, 24.208], [3.621, 3.684, 24.582], [3.349, 1.895, 17.443], [1.872, 7.637, 24.212], [1.87, 0.916, 22.822], [0.119, 1.244, 24.635], [3.622, 6.491, 24.633], [0.064, 9.773, 20.747], [2.283, 6.976, 17.476], [3.598, 4.8, 21.036], [0.12, 10.303, 23.111], [3.62, 5.052, 23.107], [8.646, 8.744, 20.447], [8.3, 7.516, 15.251], [3.503, 0.811, 19.184], [5.358, 3.867, 20.524], [7.156, 4.954, 20.965], [8.811, 4.758, 18.912], [10.142, 6.275, 16.978], [5.37, 7.638, 24.208], [1.87, 2.389, 24.21], [0.119, 8.934, 24.586], [5.319, 8.872, 20.521], [8.529, 9.999, 18.851], [3.973, 2.46, 20.182], [8.87, 0.913, 22.82], [2.101, 8.549, 20.477], [5.368, 8.886, 22.624], [4.455, 8.94, 13.823], [6.855, 7.611, 20.174], [5.37, 6.164, 22.818], [1.542, 3.34, 15.564], [7.117, 8.935, 24.583], [5.898, 2.486, 15.156], [7.12, 3.686, 24.585], [0.312, 8.28, 15.587], [0.117, 3.685, 24.582], [0.12, 5.053, 23.108], [8.87, 7.638, 24.211], [8.871, 6.165, 22.821], [0.989, 7.019, 20.139], [7.134, 1.003, 19.226], [2.076, 5.702, 14.927], [4.942, 7.049, 17.177], [3.568, 6.523, 16.438], [2.352, 9.662, 18.686], [2.744, 4.146, 14.305], [6.671, 7.468, 15.796], [0.264, 5.694, 18.862], [2.084, 0.252, 15.676], [9.154, 1.873, 19.553], [4.239, 4.774, 13.491], [6.989, 5.382, 16.673], [6.888, 2.423, 20.621], [7.202, 6.057, 18.681], [1.983, 1.864, 16.355], [5.353, 10.378, 19.071], [2.508, 6.026, 11.739], [0.124, 6.326, 14.816], [6.565, 2.26, 17.869], [1.694, 4.354, 18.763], [5.541, 6.726, 14.449], [3.586, 10.162, 21.008], [0.667, 1.629, 17.377], [5.824, 3.765, 16.719], [7.271, 7.82, 17.489], [3.313, 8.091, 15.447], [9.49, 4.787, 14.335]]}, "structure_after_r2SCAN": {"cell_angstrom": [10.5, 10.5, 30.0], "elements": "O O O O O O Si O Si Si Si O O O O O Si Si Si O O O O O O Si Si Si O O O Si O O O O Si O O O O Si O O O O Si Si O O Si Si O O Si O O O O O Si Si Si Si O O O Si O O O Si O O Hf O O Hf Hf Hf O O O Hf O O O O Hf O O O Hf O O Hf O O O O Hf O Hf O O Hf O O O O O O Hf Hf Hf O Hf Hf O O O Hf Hf O Hf O O O Hf O Hf O O O O O O O O Hf Hf O O Hf O O V O V V Zr O O O O O Zr V O O Zr O O O O O Zr O O O", "tags": "01000110010010111010110110011101111010000110111101110000110000011010101022221112112112212212212122211122122221112211111112221112121121212122221111111111111111111111111111", "positions_angstrom": [[2.609, 7.785, 8.4], [6.183, 6.196, 11.934], [5.663, 5.964, 8.617], [4.306, 8.141, 6.452], [8.296, 1.01, 6.289], [8.144, 8.091, 11.986], [8.511, 1.558, 11.75], [8.242, 5.737, 7.612], [5.286, 4.387, 8.551], [8.547, 4.333, 13.191], [10.488, 8.053, 6.566], [6.395, 3.799, 7.542], [1.897, 3.918, 12.83], [2.153, 3.563, 5.832], [5.419, 3.716, 10.029], [1.22, 9.904, 9.504], [1.912, 4.653, 11.347], [8.825, 5.439, 6.126], [1.269, 8.316, 9.186], [3.838, 4.085, 7.889], [5.011, 1.084, 10.37], [2.921, 8.475, 12.648], [0.274, 1.742, 6.122], [7.36, 2.195, 10.799], [5.814, 9.016, 12.392], [6.728, 1.001, 6.619], [0.624, 3.317, 6.366], [5.786, 5.542, 13.36], [7.79, 6.784, 9.871], [9.779, 0.966, 10.915], [6.477, 1.127, 8.247], [5.852, 0.136, 9.369], [3.512, 2.547, 14.501], [6.986, 9.808, 10.198], [7.018, 4.568, 13.772], [6.797, 8.0, 7.636], [1.221, 3.491, 9.412], [1.538, 8.068, 6.048], [9.853, 0.628, 8.316], [2.889, 5.972, 6.377], [6.051, 10.086, 6.195], [1.825, 7.451, 12.064], [1.268, 1.912, 9.612], [4.785, 4.361, 5.472], [5.348, 2.507, 12.505], [2.678, 3.941, 10.091], [4.966, 1.949, 13.997], [0.249, 0.682, 9.636], [9.567, 6.902, 5.828], [0.448, 4.38, 10.596], [7.226, 9.425, 11.776], [7.709, 6.612, 11.453], [9.976, 4.324, 5.796], [4.895, 9.647, 8.516], [7.15, 6.618, 8.429], [6.222, 2.207, 5.635], [4.637, 0.382, 13.993], [1.093, 7.736, 10.655], [7.487, 4.775, 5.363], [0.604, 3.731, 7.92], [3.409, 4.463, 6.355], [5.507, 8.925, 7.198], [6.265, 3.812, 5.921], [5.75, 2.418, 10.936], [0.617, 7.115, 13.078], [0.049, 7.833, 8.218], [8.853, 2.78, 12.779], [2.859, 7.511, 6.817], [8.65, 5.399, 11.957], [9.984, 9.557, 6.217], [7.891, 0.237, 12.494], [9.77, 0.587, 6.709], [8.912, 3.704, 22.604], [1.919, 8.955, 22.611], [7.162, 10.368, 23.09], [3.662, 1.309, 24.618], [9.204, 7.405, 19.049], [1.891, 9.063, 16.585], [2.12, 3.578, 20.442], [5.414, 2.456, 24.192], [0.154, 9.555, 17.643], [1.651, 1.643, 19.888], [3.668, 9.0, 24.569], [0.109, 0.609, 18.987], [3.87, 7.735, 20.3], [1.915, 6.233, 22.802], [7.165, 6.559, 24.614], [5.708, 4.783, 18.73], [7.164, 5.118, 23.088], [1.915, 3.705, 22.607], [6.089, 8.994, 15.381], [5.417, 3.702, 22.605], [3.663, 10.368, 23.093], [4.109, 4.83, 16.224], [8.914, 8.953, 22.608], [9.354, 8.15, 17.049], [0.166, 6.559, 24.616], [5.413, 0.981, 22.804], [7.164, 1.31, 24.614], [7.187, 10.163, 20.996], [8.741, 3.652, 20.509], [0.156, 4.501, 20.873], [8.913, 2.456, 24.189], [3.665, 3.75, 24.563], [3.407, 1.946, 17.41], [1.916, 7.704, 24.194], [1.914, 0.982, 22.803], [0.164, 1.31, 24.616], [3.666, 6.557, 24.614], [0.11, 9.858, 20.724], [2.364, 7.042, 17.479], [3.644, 4.867, 21.019], [0.164, 10.37, 23.092], [3.664, 5.118, 23.088], [8.703, 8.823, 20.407], [8.354, 7.568, 15.211], [3.549, 0.885, 19.158], [5.402, 3.944, 20.496], [7.2, 5.027, 20.953], [8.86, 4.823, 18.9], [10.218, 6.329, 16.97], [5.415, 7.705, 24.19], [1.914, 2.456, 24.192], [0.163, 9.001, 24.567], [5.37, 8.95, 20.5], [8.582, 10.073, 18.827], [4.02, 2.541, 20.134], [8.914, 0.98, 22.801], [2.145, 8.636, 20.458], [5.412, 8.953, 22.605], [4.492, 8.966, 13.79], [6.901, 7.7, 20.126], [5.415, 6.23, 22.799], [1.625, 3.422, 15.548], [7.162, 9.001, 24.564], [5.944, 2.528, 15.135], [7.164, 3.752, 24.566], [0.396, 8.292, 15.562], [0.161, 3.752, 24.563], [0.164, 5.12, 23.089], [8.915, 7.705, 24.193], [8.915, 6.232, 22.802], [1.025, 7.116, 20.122], [7.186, 1.075, 19.203], [2.196, 5.76, 14.913], [5.018, 7.106, 17.145], [3.63, 6.581, 16.426], [2.368, 9.744, 18.665], [2.841, 4.193, 14.273], [6.728, 7.535, 15.771], [0.308, 5.766, 18.859], [2.098, 0.322, 15.648], [9.203, 1.943, 19.541], [4.334, 4.803, 13.475], [7.064, 5.443, 16.667], [6.93, 2.502, 20.586], [7.259, 6.129, 18.653], [2.038, 1.934, 16.33], [5.398, 10.456, 19.059], [2.589, 6.057, 11.68], [0.233, 6.324, 14.812], [6.611, 2.31, 17.838], [1.737, 4.423, 18.752], [5.598, 6.772, 14.432], [3.633, 10.245, 20.99], [0.717, 1.727, 17.365], [5.893, 3.818, 16.686], [7.34, 7.887, 17.451], [3.372, 8.156, 15.442], [9.591, 4.792, 14.319]]}, "run_times": ["melt and quench of 2 cells with the learned potential PET-MAD, 64 runs (170 atoms): 2,926 to 6,431 s each on 4 vCPUs (AMD EPYC, Intel Xeon).", "r²SCAN relaxation, 128 runs (170 atoms): 110 to 1,240 s each on 16 vCPUs (AMD EPYC, Intel Xeon).", "HSE06 single point, 3 runs (170 atoms): 637 to 2,384 s each on 16 vCPUs (AMD EPYC, Intel Xeon)."]}